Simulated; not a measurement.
{"formula": "RbInS2", "space_group": "C2/c", "property": "surface energy and band edges", "of": {"face": "(1 1 1)", "termination": "In, with 2 Rb at 0.23 Å beneath it as cut"}, "method": {"name": "r²SCAN+rVV10 on a slab, with HSE06 for the band edges that are marked so", "program": "our DFT code", "known_error": "In our tests on ten faces, ionisation energies were on average 0.4 eV off in HSE06 and 0.8 in r²SCAN, and up to 1.1 and 1.7 too low (MgO), and seven faces' affinities 0.3 and 0.4 eV off on average, and up to 0.9 and 1.2; the surface energy is untested."}, "notes": ["The band edges are the crystal's own, and leave out the face's states in the gap.", "The cut breaks 12.6 Rb–S (3.32 to 4.02 Å) and 1.4 In–S (2.47 Å) bonds per nm², for the two new faces together.", "The slab is bare and stoichiometric. A learned potential (PET-OMat) chose its cut and starting positions, from which r²SCAN+rVV10 relaxed it, with its middle held. A reconstruction may have been missed.", "The remaining notes are on the crystal's structure and ground state.", "The gap in r²SCAN+rVV10 is typically 20 to 30% too narrow, by our tests."], "caution": "The crystal's structure or ground state is in some doubt; see the notes after the results.", "structure": {"cell": {"a": 11.079, "b": 11.079, "c": 15.595, "beta": 100.26}, "sites": [["Rb", "8f", 0.035, 0.1876, 0.3874], ["Rb", "8f", 0.2156, 0.4384, 0.1133], ["In", "8f", 0.1017, 0.1882, 0.6594], ["In", "8f", 0.1469, 0.4367, 0.8408], ["S", "4e", 0, 0.428, 0.25], ["S", "4e", 0, 0.9471, 0.25], ["S", "8f", 0.0467, 0.3129, 0.9391], ["S", "8f", 0.2031, 0.0627, 0.5623], ["S", "8f", 0.2404, 0.1878, 0.2495]], "relaxed_in": "r²SCAN+rVV10", "starting_structure": "a measured one from the Crystallography Open Database", "slab": {"atoms": 96, "thickness_A": 19.8, "surface_cell": {"a": 7.83, "b": 18.31, "gamma": 83.8}}}, "values": {"surface_energy_J_per_m2": 0.46, "ionisation_energy_eV": 4.97, "electron_affinity_eV": 2.28, "ionisation_energy_hse06_eV": 5.33, "electron_affinity_hse06_eV": 2.05, "gap_at_face_eV": 1.16, "filled_surface_states_above_valence_top_eV": 0.95, "empty_surface_states_below_conduction_bottom_eV": 0.58, "tensile_surface_stress_averaged_over_directions_N_per_m": -0.1, "outer_atoms_move_out_from_slab_middle_A": {"In": -0.5}}, "ground_state": {"method": "r²SCAN+rVV10", "program": "our DFT code", "energy_above_hull_meV_per_atom": 0, "magnetic_order": "none"}, "notes_on_the_results": {"notes": ["The remaining notes are on the crystal's structure and ground state.", "Only estimates put some other structures of this formula higher, so one may still be lower. They rest partly on a stored DFT result in ABINIT's r²SCAN, shifted by a fit to the scale of our DFT code's r²SCAN+rVV10, and partly on structures that a learned potential relaxed, and DFT didn't."]}, "run_times": {"this_property": ["The learned potential PET-OMat, first guess at the structure, which DFT may not use (32 atoms): 8 s on 4 vCPUs (Intel Xeon).", "The learned potential PET-OMat, screening and relaxations of candidate slabs, 4 runs: from 3.4 min (at most 128 atoms, 1 face) to 15 min (at most 128 atoms, 14 faces) on 16 vCPUs (AMD EPYC), summing to 26 min.", "Our DFT code, r²SCAN+rVV10 relaxation in a fixed cell, 8 runs (cell with vacuum): from 52 s (32 atoms, 9 k-points, 6 steps) to 2.2 min (96 atoms, 6 k-points, 6 steps) on 16 vCPUs (Intel Xeon), summing to 12 min.", "Our DFT code, r²SCAN+rVV10 single point, 15 runs: from 11 s (32 atoms, 18 k-points) to 1.9 min (96 atoms, 6 k-points, cell with vacuum) on 16 vCPUs (Intel Xeon), summing to 11 min.", "Our DFT code, r²SCAN+rVV10 single point with band energies, 6 runs: from 11 s (32 atoms, 12 k-points, bands at 1 k-point) to 4.2 min (96 atoms, 6 k-points, bands at 17 k-points, cell with vacuum) on 16 vCPUs (Intel Xeon), summing to 13 min.", "Our DFT code, HSE06 single point with band energies (32 atoms, 9 k-points, bands at 1 k-point): 25 s on 32 vCPUs (Intel Xeon).", "Our DFT code, HSE06 single point, 4 runs (cell with vacuum): from 63 s (32 atoms, 4 k-points) to 3.8 min (64 atoms, 2 k-points) on 16 vCPUs (Intel Xeon), summing to 9.2 min.", "Together these used 19 vCPU-hours.", "These runs were for 4 cuts of its faces together."]}}